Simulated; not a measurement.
{"formula": "Si2(CN2)N2", "space_group": "Aea2", "property": "band gap", "method": {"name": "HSE06, without phonons or spin–orbit coupling, but for the values that name the coupling", "program": "dft"}, "notes": ["HSE06's band edges were sought on its k-mesh, at points where the ground state's bands lie at or near their edges, and where its own levels pointed to a narrower gap. So a place that symmetry doesn't fix is usually taken from those bands, and is only rough.", "Coordinates of k are in the reciprocal axes of the conventional cell."], "structure": {"cell": {"a": 5.469, "b": 13.925, "c": 4.85}, "sites": [["Si", "8b", 0.0971, 0.2023, 0], ["C", "4a", 0, 0, 0.0488], ["N", "8b", 0.0289, 0.0856, 0.0552], ["N", "8b", 0.1257, 0.2281, 0.6544]], "relaxed_in": "r²SCAN", "starting_structure": "a calculated one from the Materials Project"}, "values": {"band_gap_eV": 5.77, "gap_type": "indirect", "valence_top_at": "near k = (0.3, 1, 0)", "conduction_bottom_at": "near k = (0.13, 0, 0)", "least_direct_gap_eV": 5.82, "least_direct_gap_at": "Γ", "band_gap_with_spin_orbit_eV": 5.76}, "ground_state": {"method": "r²SCAN", "program": "dft", "energy_above_hull_meV_per_atom": 85, "band_gap_eV": 4.93, "magnetic_order": "none"}, "notes_on_the_results": {"notes": ["The gap with spin–orbit coupling is HSE06's, less the 0.01 eV that the coupling takes from the gap in r²SCAN on this structure."], "on_the_method": {"known_error": "In our tests on crystals other than halides to which it gave 4 to 6 eV, HSE06 missed 14 measured band gaps by 0.4 eV on average, nearly always too narrow, and 28 edges of absorption by as much, either way."}}, "run_times": {"this_property": ["HSE06 single point with band energies (14 atoms, 36 k-points, bands at 2 k-points): 41 s on 16 vCPUs (Intel Xeon).", "r²SCAN+SOC single point with band energies (14 atoms, 75 k-points, with a search for the band edges): 79 s on 16 vCPUs (AMD EPYC).", "Together these used 32 vCPU-minutes.", "Of these, the runs added for a study of the band edges with spin–orbit coupling used 21 vCPU-minutes."]}}